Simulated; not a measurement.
{"formula": "Dy2O3", "space_group": "P-3m1", "property": "shifts of the vibrations at Γ with pressure", "method": {"name": "harmonic modes at Γ, from force constants by perturbation theory in r²SCAN, in cells with 2% less and more volume, with the shape and atoms relaxed", "program": "Our DFT code, with our own scripts for the modes and their slopes", "known_error": "In our tests on 14 insulators without moments, half of 62 measured slopes, all under 10 cm⁻¹ per GPa, were met within 0.4, and nine in ten within 1.1."}, "notes": ["A Grüneisen parameter is −d ln ν/d ln V, and a slope is that times the frequency over the bulk modulus, both at zero pressure and 0 K.", "In our tests, two codes' Grüneisen parameters differed by up to 0.15 for lines above 170 cm⁻¹, and mostly by up to 0.4 for those from 90 to 150, and none under 90 was compared. For a line near 90 cm⁻¹ that pressure softens fast, they were −5.9 and −4.4.", "Polar modes are taken at their transverse frequencies.", "Our tests of these vibrations against measurement had no crystal with a partly filled 4f shell in the core.", "The remaining notes are on the crystal's structure and ground state.", "Dy is calculated as trivalent, with its 4f electrons held in the core, so their moment and levels are left out. Its PAW file is pslibrary's, regenerated with an added f projector that was set by agreement with VASP.", "The gap in r²SCAN is usually too narrow, but the 4f levels that are left out, above all Pr's and Tb's, can really lie inside a wide gap, and make the real one narrower still."], "caution": "The crystal's structure or ground state is in some doubt; see the notes after the results.", "values": {"highest_mode_slope_cm-1_per_GPa": 4.0, "highest_mode_gruneisen_parameter": 1.2, "least_gruneisen_parameter_of_modes_from_50_cm-1": 0.91, "modes": [{"frequency_cm-1": 107, "symmetry": "Eg", "allowed_in": "Raman", "gruneisen_parameter": 1.5, "slope_cm-1_per_GPa": 1.1, "kinetic_energy_and_motion": "Dy 97%"}, {"frequency_cm-1": 193, "symmetry": "A1g", "allowed_in": "Raman", "gruneisen_parameter": 1.6, "slope_cm-1_per_GPa": 2.0, "kinetic_energy_and_motion": "Dy 98%"}, {"frequency_cm-1": 220, "symmetry": "Eu", "allowed_in": "infrared", "gruneisen_parameter": 4.29, "slope_cm-1_per_GPa": 6.2, "kinetic_energy_and_motion": "O 93%; stretches Dy–O"}, {"frequency_cm-1": 242, "symmetry": "A2u", "allowed_in": "infrared", "gruneisen_parameter": 2.94, "slope_cm-1_per_GPa": 4.7, "kinetic_energy_and_motion": "O 88%; stretches Dy–O"}, {"frequency_cm-1": 467, "symmetry": "Eu", "allowed_in": "infrared", "gruneisen_parameter": 1.36, "slope_cm-1_per_GPa": 4.2, "kinetic_energy_and_motion": "O 95%"}, {"frequency_cm-1": 484, "symmetry": "A1g", "allowed_in": "Raman", "gruneisen_parameter": 0.91, "slope_cm-1_per_GPa": 2.9, "kinetic_energy_and_motion": "O 98%"}, {"frequency_cm-1": 494, "symmetry": "A2u", "allowed_in": "infrared", "gruneisen_parameter": 1.07, "slope_cm-1_per_GPa": 3.5, "kinetic_energy_and_motion": "O 99%; stretches Dy–O"}, {"frequency_cm-1": 515, "symmetry": "Eg", "allowed_in": "Raman", "gruneisen_parameter": 1.2, "slope_cm-1_per_GPa": 4.0, "kinetic_energy_and_motion": "O 97%"}], "bulk_modulus_GPa": 153, "percent_change_of_axes_for_1_percent_of_volume": {"a": 0.22, "c": 0.56}}, "measured": ["Measured on Dy2O3 (Ia-3): bulk modulus 144 GPa (powder, sonic resonance).", "Measured on Dy2O3 (Ia-3): bulk modulus 150 GPa (293 K).", "Measured on Dy2O3 (Ia-3): bulk modulus 150.6 GPa (polycrystal, sonic resonance)."], "structure": {"cell": {"a": 3.656, "c": 5.808}, "sites": [["Dy", "2d", "1/3", "2/3", 0.2491], ["O", "1a", 0, 0, 0], ["O", "2d", "1/3", "2/3", 0.6459]], "relaxed_in": "r²SCAN", "starting_structure": "a calculated one from the Open Quantum Materials Database"}, "ground_state": {"method": "r²SCAN", "program": "our DFT code", "energy_above_hull_meV_per_atom": 44, "magnetic_order_without_4f_moments": "none"}, "notes_on_the_results": {"notes": ["A separate calculation of its harmonic spectrum, by frozen waves, found no imaginary mode at its own wavevectors.", "The remaining notes are on the crystal's structure and ground state.", "The crystal lies 44 meV per atom above another structure of this formula, one from the Materials Project in space group Ia-3."]}, "run_times": {"this_property": ["Our DFT code, r²SCAN relaxation in a fixed cell, 5 runs (5 atoms, 700 k-points): from 7 s (1 step) to 10 s (4 steps) on 4 vCPUs (AMD EPYC), summing to 42 s.", "Our DFT code, r²SCAN DFPT Γ-point phonons with their ground state, 3 runs (5 atoms, 196 k-points): 43 to 50 s each on 4 vCPUs (AMD EPYC), summing to 2.4 min.", "Together these used 12 vCPU-minutes."]}}